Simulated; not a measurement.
{"what": "The passage of one Ir atom through graphene with a 21.8° tilt boundary of pentagons and heptagons.", "series": ["Metals through graphene with a 21.8° tilt boundary of pentagons and heptagons (the metal changes)", "Ir through openings in graphene (the opening changes)"], "method": "Plane-wave PAW DFT in our DFT code, with a smooth cutoff about 570 eV, Gaussian smearing of 0.05 eV, a dipole correction and a search for lower electronic states at each minimum and top. Structures, and every value that names no other method, are from r²SCAN+rVV10 on a shifted 2×2 k-mesh, at its own lattice constant. The values of HSE06+rVV10, rev-vdW-DF2, RPBE are single points at those structures, and not their own minima or saddles. HSE06's rVV10 has our DFT code's own fitted damping. RPBE has no dispersion. Each value under energies includes the change that r²SCAN+rVV10 gave on a shifted 4×4 k-mesh. The periodic cell is neutral, with one guest, and the sheet free-standing, with no substrate, metal film or field. Energies are static, with no zero-point or thermal terms, and with collinear spin and no spin–orbit coupling.", "search": "The learned potential PET-MAD-S 1.6 proposed the structures: it dropped the atom on up to ten spots of each face (or of one, where they're alike) and put it at 16 random places in the sheet, all within 2.3 Å of the defect's middle, and relaxed 9 ways through, of which 3 had their minima relaxed in DFT. The minima and tops given here were then relaxed in r²SCAN+rVV10, with every atom free and the cell fixed, the tops by a climbing elastic band. The atom was also dropped into the widest channel in r²SCAN+rVV10 itself. The path is the lowest over all those hops, which may be joined through copies by symmetry. Hops that looked far lower than the highest weren't climbed. No path was tried on which the atom stays behind in place of one of the sheet's, so a lower route may exist.", "lab_check": "The barriers are unchecked, as we found no measured one for a metal's passage through a known opening. Against related measurements, mostly on supported sheets or bulk crystals, r²SCAN+rVV10 missed two of our marks. Taking a top under the free atom's energy plus 0.3 eV as passable, it gave 4 of 5 reported outcomes (3 of them inferred with DFT's help), but not the only one that was blocked, Au at bilayer silica. For K on graphene it gave a binding 46% (0.46 eV) stronger, and a height just over 7% lower, than those on graphite, against marks of 25% and 7%. It met our marks on 6 bond lengths in graphene's holes (1.2% off on average; 4 are EXAFS fits of N-doped carbon powders) and on adatoms' sites and magnetism (5 of 6 right, but not Co's site).", "known_errors": "The search can miss a lower path or minimum. A second one, with other random starts and twice the effort, moved 5 of 58 random cases' barriers by over 0.1 eV: one down by 0.4 eV (53%), and four up by 8 to 14%. Another learned potential led DFT to a barrier over 0.1 eV lower in 2 of 27 (by 4 to 5%), and to such a deeper minimum in 1 of 28 (by 7% of its binding). Cells about twice as large moved 10 barriers by 0.05 eV on average (1.5% of their mean, but 45% of the smallest), and their binding energies by up to 7%, though the cases that depend most on the k-mesh weren't among them. In 4 cases VASP, on the same structures, differed by up to 0.02 eV in the barrier (at most 8%) and up to 0.13 eV in the binding energy (29% of that one).", "definitions": "A minimum counts if the guest has pulled none of the sheet's atoms from its place and lies within 3.1 Å of the defect's axis, or else only where no other was found. A landing is the lowest such one that an atom dropped from that side relaxed into, which can lie within the sheet, or at which the proposed paths stopped at over 0.5 Å from the middle on that side, if the way from there has the same top. A barrier is the path's top over that landing, so it leaves out the energy to get away again afterwards. The binding energy is the free atom's and the empty sheet's, less that of the deepest minimum that counts, which needn't lie on the path. A height is over the sheet's middle plane, as that lies about the atom. The solid metal is fcc Ir.", "empty_sheet": {"cell": "C96", "unstrained_lattice_constant_A": 2.455, "faces_are_alike": true, "widest_straight_channel_radius_to_the_nuclei_A": 1.54, "buckling_A": 0.11, "cell_moment_muB": {"r²SCAN+rVV10": 0.0, "HSE06+rVV10": 0.0, "rev-vdW-DF2": 0.0, "RPBE": 0.0}, "work_function_of_the_upper_face_eV": 4.41, "about": "The cell holds two opposed boundaries, 9.7 Å apart, and its sides were relaxed before the guest came."}, "free_atom_moment_muB": {"r²SCAN+rVV10": 3.0, "HSE06+rVV10": 3.0, "rev-vdW-DF2": 3.0, "RPBE": 3.0}, "energies": {"barrier_from_above_eV": {"r²SCAN+rVV10": 3.82, "HSE06+rVV10": 4.46, "rev-vdW-DF2": 3.58, "RPBE": 3.37}, "binding_energy_eV": {"r²SCAN+rVV10": 1.74, "HSE06+rVV10": 1.65, "rev-vdW-DF2": 2.22, "RPBE": 1.38}, "top_over_the_free_atom_eV": {"r²SCAN+rVV10": 2.08, "HSE06+rVV10": 2.8, "rev-vdW-DF2": 1.37, "RPBE": 1.99}, "deepest_minimum_over_the_solid_metal_eV": {"r²SCAN+rVV10": 5.85}, "top_over_the_solid_metal_eV": {"r²SCAN+rVV10": 9.66}, "deepest_minimum_over_an_adatom_on_the_perfect_sheet_eV": {"r²SCAN+rVV10": -0.55, "HSE06+rVV10": -0.48, "rev-vdW-DF2": -0.71, "RPBE": -0.73}, "top_over_an_adatom_on_the_perfect_sheet_eV": {"r²SCAN+rVV10": 3.27, "HSE06+rVV10": 3.98, "rev-vdW-DF2": 2.87, "RPBE": 2.64}}, "agreement": {"barrier_from_above": "The 4 functionals span 1.09 eV (29% of r²SCAN+rVV10's value), and agree on the sign.", "binding_energy": "The 4 functionals span 0.84 eV (48% of r²SCAN+rVV10's value), and agree on the sign.", "top_over_the_free_atom": "The 4 functionals span 1.43 eV (69% of r²SCAN+rVV10's value), and agree on the sign."}, "rates": {"about": "log₁₀ of the passages a second of an atom at the upper landing, by Arrhenius's law with an assumed, and not calculated, attempt frequency of 10¹³ per second. It leaves out getting away on the far side, and the atom's leaving by easier ways.", "at_100_C": {"r²SCAN+rVV10": -38.6, "HSE06+rVV10": -47.2, "rev-vdW-DF2": -35.4, "RPBE": -32.5, "spread_in_decades": 14.7}, "at_400_C": {"r²SCAN+rVV10": -15.6, "HSE06+rVV10": -20.4, "rev-vdW-DF2": -13.8, "RPBE": -12.2, "spread_in_decades": 8.2}}, "landing_from_above": {"height_A": 1.84, "nearest_neighbours_A": {"C": [2.0, 2.09, 2.1]}, "guest_hirshfeld_moment_muB": 0.0, "guest_bader_charge_e": 0.15, "largest_move_of_a_sheet_atom_A": 0.53, "cell_moment_muB": {"r²SCAN+rVV10": 0.0, "HSE06+rVV10": 0.0, "rev-vdW-DF2": 0.0, "RPBE": 0.0}, "about_the_moments": "On the finer k-mesh r²SCAN+rVV10 gives the cell 0.62 μB, so these moments, and the splitting of any levels, come partly from the coarser one.", "work_function_of_the_upper_face_eV": 4.33}, "top_of_the_path": {"height_A": -0.17, "nearest_neighbours_A": {"C": [1.91, 1.91, 1.94, 1.99, 2.08]}, "guest_hirshfeld_moment_muB": 0.0, "guest_bader_charge_e": 0.78, "sheet_bonds_opened": ["C–C from 1.44 to 2.70 Å", "C–C from 1.49 to 2.96 Å"], "largest_move_of_a_sheet_atom_A": 1.99, "cell_moment_muB": {"r²SCAN+rVV10": 0.0, "HSE06+rVV10": 0.0, "rev-vdW-DF2": 0.0, "RPBE": 0.0}, "work_function_of_the_upper_face_eV": 4.58, "energy_of_bending_the_sheet_alone_eV": 11.82}, "path": {"about": "From above to below, in r²SCAN+rVV10, without the finer mesh. Energies count from the landing from above, and the images' include the smearing's entropy.", "steps": [{"minimum_eV": 0.0, "height_A": 1.84, "nearest_neighbours_A": {"C": [2.0, 2.09, 2.1]}}, {"hop": "climbed", "top_eV": 3.8, "images_height_A": [1.84, 1.85, 1.18, 1.24, 1.18, 0.8, -0.17, -1.11, -1.15], "images_eV": [0.0, 0.94, 2.11, 2.55, 3.02, 3.32, 3.8, 2.2, 2.09], "images_cell_moment_muB": [0, 0, 0, 0, 0, 0, 0, 0, 0]}, {"minimum_eV": 2.09, "height_A": -1.15, "nearest_neighbours_A": {"C": [1.94, 1.96, 2.0, 2.08]}}, {"hop": "climbed", "top_eV": 2.35, "images_height_A": [-1.15, -1.36, -1.8, -2.01, -1.95, -1.8, -1.94, -1.84], "images_eV": [2.09, 2.36, 0.85, 0.39, 0.23, 0.09, 0.21, 0.0], "images_cell_moment_muB": [0.0, 1.0, 1.0, 1.0, 1.0, 1.0, 1.0, 0.0], "its_dips_relaxed": [{"minimum_eV": 0.0, "height_A": -1.84, "nearest_neighbours_A": {"C": [2.0, 2.09, 2.1]}}]}, {"minimum_eV": 0.0, "height_A": -1.84, "nearest_neighbours_A": {"C": [2.0, 2.09, 2.1]}}], "crosses_this_far_from_the_axis_A": 0.5, "higher_paths_tops_eV": [4.02, 4.24]}, "structures": {"about": "Cartesian positions in Å, from r²SCAN+rVV10, of the guest and of 24 of the sheet's atoms about its way.", "cell": [[13.051, 0.0, 0.0], [0.0, 19.346, 0.0], [0.0, 0.0, 14.0]], "empty": ["C -3.27 2.38 0.04", "C -2.78 1.10 0.05", "C -1.43 0.72 0.05", "C 0.95 1.38 0.04", "C -0.44 1.71 0.04", "C 1.84 2.52 0.03", "C -0.92 3.08 0.02", "C 3.74 -1.10 0.05", "C 3.26 2.38 0.04", "C 3.26 -2.38 0.04", "C -2.31 -3.41 0.02", "C 2.89 0.00 0.06", "C 1.50 0.00 0.05", "C 3.74 1.10 0.05", "C 1.84 -2.52 0.03", "C -0.44 -1.71 0.04", "C 0.95 -1.38 0.04", "C -0.92 -3.08 0.02", "C 0.00 -4.16 0.01", "C 1.38 -3.87 0.01", "C -1.43 -0.72 0.05", "C -3.64 0.00 0.06", "C -2.78 -1.10 0.05", "C -3.27 -2.38 0.04"], "landing_from_above": ["Ir -0.15 -1.25 2.15", "C -3.27 2.37 0.18", "C -2.78 1.11 0.36", "C -1.43 0.74 0.36", "C 0.95 1.40 0.17", "C -0.44 1.72 0.19", "C 1.85 2.53 0.10", "C -0.92 3.09 0.07", "C 3.74 -1.11 0.37", "C 3.26 2.38 0.14", "C 3.26 -2.39 0.30", "C -2.32 -3.42 0.13", "C 2.90 0.01 0.33", "C 1.51 0.03 0.27", "C 3.75 1.11 0.28", "C 1.86 -2.55 0.27", "C -0.46 -1.74 0.23", "C 0.95 -1.37 0.37", "C -0.94 -3.12 0.10", "C -0.01 -4.17 0.01", "C 1.39 -3.87 0.09", "C -1.41 -0.71 0.58", "C -3.63 -0.01 0.47", "C -2.80 -1.11 0.56", "C -3.27 -2.37 0.32"], "top_of_the_path": ["Ir -0.04 -0.48 -0.86", "C -3.18 2.33 0.15", "C -2.63 1.06 -0.18", "C -1.23 0.85 0.01", "C 1.03 1.65 0.47", "C -0.39 1.90 0.46", "C 1.93 2.68 0.65", "C -0.89 3.19 0.60", "C 3.61 -1.04 -0.58", "C 3.32 2.41 0.48", "C 3.18 -2.36 -0.91", "C -2.42 -3.55 -0.97", "C 2.83 0.12 -0.18", "C 1.47 0.40 -0.03", "C 3.75 1.13 0.15", "C 1.83 -2.77 -1.33", "C -0.60 -2.20 -1.89", "C 0.85 -1.89 -1.80", "C -1.04 -3.40 -1.26", "C -0.05 -4.37 -0.97", "C 1.36 -4.08 -1.03", "C -1.56 -1.10 -1.83", "C -3.50 0.00 -0.66", "C -2.84 -1.15 -1.27", "C -3.35 -2.43 -1.00"]}, "run_times": ["relaxation with r²SCAN+rVV10 in our DFT code (2 atoms): 4 s on 8 vCPUs (AMD EPYC).", "starting structures, relaxed by the learned potential PET-MAD-S 1.6 (96 atoms): 95 s on 4 vCPUs (AMD EPYC).", "relaxation with r²SCAN+rVV10 in our DFT code (96 atoms): 37 s on 16 vCPUs (AMD EPYC).", "r²SCAN+rVV10 relaxations in our DFT code, with searches for lower electronic states, 12 runs (96 to 97 atoms): 43 to 825 s each on 16 vCPUs (AMD EPYC, Intel Xeon).", "a search for resting places and paths, by the learned potential PET-MAD-S 1.6 (97 atoms): 837 s on 8 vCPUs (Intel Xeon).", "r²SCAN+rVV10 climbing elastic band in our DFT code, with a search for lower electronic states at its top, 8 runs (97 atoms): 872 to 2,704 s each on 16 vCPUs (AMD EPYC).", "single points in our DFT code, with searches for lower electronic states, by r²SCAN+rVV10, rev-vdW-DF2, RPBE, 4 runs (1 to 97 atoms): 139 to 1,118 s each on 16 vCPUs (AMD EPYC).", "HSE06+rVV10 single point in our DFT code, started from r²SCAN+rVV10's, with searches for lower electronic states, 4 runs (1 to 97 atoms): 31 to 52 s each on one H200.", "single points in our DFT code, with searches for lower electronic states, by r²SCAN+rVV10 (96 atoms): 463 s on 16 vCPUs (AMD EPYC).", "r²SCAN+rVV10 relaxation of the solid metal in our DFT code (1 atoms): 9 s on 8 vCPUs (AMD EPYC)."]}